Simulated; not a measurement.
{"fragment": "CH2NH", "formula": "CH3N", "face": "CoAl(110)", "about": "Part of a network of reactions for the thermal atomic layer deposition of CoAl on itself. The slab was cut from the crystal at rev-vdW-DF2's lattice (a = 2.839 Å), and is 6.2 Å thick, with its lowest 50% of atoms held and Al and Co outermost. It's the face that NiAl and RhAl have lowest in rev-vdW-DF2, and its surface energy is 5% above that of CoAl's own lowest, (210), at the middle of the film's range of chemical potentials. In rev-vdW-DF2's tests of this slab with Cl, CO and an adatom, a finer k-mesh than the energies' moved an energy of adsorption by up to 0.02 eV (0.8%), a wider cell (where the site was the same) by 0.006 eV (0.3%), and more held layers by 0.04 eV (1.9%), where the percentages are of those energies' mean size. The clean slab has no moment in rev-vdW-DF2, but r²SCAN+rVV10 has a magnetic state that is 41 meV an atom lower, which isn't used.", "method": "Plane-wave PAW DFT. rev-vdW-DF2 made the structures and vibrations, from starts that learned potentials proposed, and r²SCAN+rVV10, optB88-vdW and RPBE are single points on those structures. optB88-vdW is close kin to rev-vdW-DF2, so their agreement shows little, and RPBE has no dispersion, so it binds large fragments too weakly. A star marks what is adsorbed. Each fragment is alone in its cell on a clean face, where a film that grows is crowded and rough. Energies are electronic, with no zero-point energy unless they say so. The slab is Al32Co32, with its lowest 32 atoms held, in a cell of 0.91 nm² by 22.5 Å, with a dipole correction. Its k-mesh is 2×2 shifted for structures and 3×3 shifted for energies, which are extrapolated from a Gaussian smearing of 0.2 eV. Each energy had a search for lower electronic states. rev-vdW-DF2's also tested for a magnet, and the other methods have spin only where it found one. Free molecules and solids were relaxed in rev-vdW-DF2 too, in cells and meshes of their own, and each method has one cutoff for them and the slab. Atoms count as bonded within 1.22 times the sum of their covalent radii plus 0.1 Å, and hollows of different stacking aren't told apart. Wavenumbers are with the slab held still, so by the reduced mass the stretch of a bond to one of its atoms is too low, by up to about half where that atom is much the lighter.", "search": "The learned potential PET-MAD relaxed 40 starts, which were made by docking it at random sites. It then tried 16 changes to the lowest. Another learned potential relaxed 96 more starts. DFT relaxed 4 of the proposed structures.", "known_errors": ["Against 9 binding energies of H, O and small molecules on Ru, Rh and Ir, derived from measurements, the mean absolute error was 0.33 eV (29% of the mean size) in rev-vdW-DF2, 0.49 (43%) in r²SCAN+rVV10, 0.33 (29%) in optB88-vdW and 0.29 (25%) in RPBE. In rev-vdW-DF2, all of them were too strong. RPBE's error is mostly that of NH₃ and two alkanes, which it binds too weakly or not at all. In rev-vdW-DF2, 7 differences between them of over 0.2 eV (0.61 on average) were 25% off, and 100% had the right sign. So rev-vdW-DF2 missed our pass mark (0.2 eV and 25%, with differences under 50% off and 85% right in sign). Trends between faces are barely tested. No measured case had a halogen, a precursor or a large ligand, or was on Mo or a compound.", "A random 75 early fragments were searched again, about three times as hard and from another seed. In rev-vdW-DF2 that found a state over 0.1 eV lower (3% of a mean formation energy) in 6 of them, by at most 0.8 eV. The larger ones among them had had about 50 to 65 starts on PET-MAD, where later ones have 112."], "adsorption_energy_eV": {"reaction": "CH2NH(g) → CH2NH*", "rev-vdW-DF2": -2.01, "r²SCAN+rVV10": -2.37, "optB88-vdW": -1.87, "RPBE": -1.11, "range": "1.26 eV, 68% of their mean size (0.50 eV without RPBE)", "signs": "agree"}, "formation_energy_eV": {"reaction": "CH4(g) + NH3(g) → CH2NH* + 2 H2(g)", "rev-vdW-DF2": 0.4, "r²SCAN+rVV10": 0.31, "optB88-vdW": 0.48, "RPBE": 1.35, "range": "1.04 eV, 164% of their mean size (0.17 eV without RPBE)", "signs": "agree"}, "desorption": {"about": "Whole, by detailed balance with an ideal gas, assuming that every collision sticks with no barrier, on 15 sites a nm². It may react sooner. The adsorbate's atoms vibrate harmonically on a rigid slab, with imaginary modes and those under 50 cm⁻¹ raised to that, which understates the entropy of what is loosely bound.", "°C": [200, 300, 400], "rev-vdW-DF2_zero_point_change_on_adsorbing_eV": 0.03, "free_energy_of_adsorption_at_10_Pa_eV": {"rev-vdW-DF2": [-0.69, -0.41, -0.13], "r²SCAN+rVV10": [-1.05, -0.77, -0.5], "optB88-vdW": [-0.55, -0.27, 0.01], "RPBE": [0.22, 0.49, 0.77]}, "log10_rate_constant_per_s": {"rev-vdW-DF2": [-3.1, 0.6, 3.1], "r²SCAN+rVV10": [-7.0, -2.6, 0.4], "optB88-vdW": [-1.6, 1.8, 4.2], "RPBE": [6.5, 8.5, 9.9], "range": [13.5, 11.1, 9.5], "range_without_RPBE": [5.4, 4.4, 3.8]}}, "in_rev-vdW-DF2": {"bonded": "C to 1 Al and 2 Co; H to 1 Co; N to 1 Al and 1 Co", "bonds_to_the_slab_Å": {"C1–Co(s)": [2.04, 2.07], "C1–Al(s)": [2.47], "H2–Co(s)": [1.64], "N4–Al(s)": [1.95], "N4–Co(s)": [1.98]}, "own_bonds_Å": {"C1–H2": 1.22, "C1–H3": 1.1, "C1–N4": 1.41, "N4–H5": 1.02}, "bader_charge_e": -0.92, "bader_charges_e": {"C1": -0.03, "H2": -0.01, "H3": 0.05, "N4": -1.31, "H5": 0.38}, "work_function_eV": {"clean": 5.0, "with_it": 4.32}, "d_band_centre_of_the_bonded_atoms_when_clean_eV": -0.72, "largest_move_of_a_slab_atom_Å": 0.19, "wavenumbers_cm-1": "230 276 366 405 477 726 779 949 1076 1139 1278 1502 1846 2955 3360", "poses_and_their_eV_above_it_on_the_structures_mesh": [["C to 1 Al and 2 Co; H to 1 Co; N to 1 Al and 1 Co", 0.0], ["C to 1 Co; N to 1 Al and 1 Co", 0.31], ["C to 1 Co; N to 1 Al and 1 Co", 0.33], ["C to 1 Al and 1 Co; N to 2 Al and 1 Co", 0.52]], "structure_Å": "C1 0.00 0.00 1.45; H2 -0.89 -0.83 1.50; H3 0.68 -0.27 2.27; N4 -0.53 1.30 1.49; H5 -0.23 1.91 2.26; Al(s) 1.65 -1.04 -0.07; Co(s) -0.83 -0.98 -0.13; Co(s) 0.69 1.21 -0.08; Al(s) -1.86 1.47 0.08"}, "run_times": ["a search for a fragment's poses with the learned potential PET-MAD (69 atoms): 118 s on 16 vCPUs (AMD EPYC).", "relaxations with a learned potential, and not DFT (69 atoms): 8 s on one shared H100.", "rev-vdW-DF2 relaxation of a slab, 5 runs (64 to 69 atoms): 17 to 65 s each on 16 vCPUs (AMD EPYC).", "rev-vdW-DF2 single point on a slab, with a search for lower electronic states, 3 runs (64 to 69 atoms): 11 to 415 s each on 16 vCPUs (AMD EPYC).", "r²SCAN+rVV10 single point on a slab, with a search for lower electronic states, 2 runs (64 to 69 atoms): 62 to 105 s each on 16 vCPUs (AMD EPYC).", "optB88-vdW single point on a slab, with a search for lower electronic states, 2 runs (64 to 69 atoms): 23 to 52 s each on 16 vCPUs (AMD EPYC).", "RPBE single point on a slab, with a search for lower electronic states, 2 runs (64 to 69 atoms): 15 to 30 s each on 16 vCPUs (AMD EPYC).", "rev-vdW-DF2 force constants of an adsorbate by finite differences in the DFT code (69 atoms): 382 s on 16 vCPUs (AMD EPYC)."]}